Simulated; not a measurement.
{"formula": "MnGa2Te3S", "space_group": "P1", "property": "electric field gradients and quadrupole couplings", "method": {"name": "r²SCAN+rVV10", "program": "dft", "known_error": "In our tests on 74 crystals, none a known magnet or with a U, 83 quadrupole couplings lay typically 10% from the measured ones, but small ones can be far off, and in four salts with nearly degenerate d orbitals Fe's Mössbauer splittings were mostly 1.6 to 3 times too large."}, "notes": ["The gradients are for atoms at rest. Vzz is the tensor's principal value of largest size. A coupling is the size of eQVzz/h, for the isotope's tabulated quadrupole moment Q (Stone, IAEA, INDC(NDS)-0833, 2021). A site's number counts its element's sites in the structure's order.", "Spin–orbit coupling is left out, which can move the gradients at and beside Te. In our tests it moved some heavy elements' by next to nothing, and Bi's in Bi₂Se₃ by over half.", "The gradients are those of the magnetic state, whose order, uneven filling of the orbitals or slight distortion can give a site a gradient or an asymmetry that the structure's symmetry forbids. Where it makes a site's atoms differ, the largest is given. An NQR line leaves out the hyperfine field of that order, which would split it.", "The remaining notes are on the crystal's structure and ground state.", "Without a U, the gap in r²SCAN+rVV10 of a compound with moments on an open d shell can be several times too narrow.", "With spin–orbit coupling a gap in r²SCAN+rVV10 is usually too narrow, so it needn't be nearer the real one than the gap without.", "r²SCAN+rVV10 can choose the wrong magnetic order, or give one to a crystal that really has none."], "caution": "Some of these results are doubtful; see the notes after them.", "values": {"sites": {"Mn": {"Vzz_1e21_V_per_m2": -2.64, "asymmetry": 0.51, "isotope": "55Mn", "quadrupole_coupling_size_MHz": 21.1, "highest_NQR_line_MHz": 6.05}, "Ga1": {"Vzz_1e21_V_per_m2": 0.94, "asymmetry": 0.42, "Vzz_axis": "at 88° to its shortest bond (to S)", "isotope": "69Ga", "quadrupole_coupling_size_MHz": 3.9, "highest_NQR_line_MHz": 2.0}, "Ga2": {"Vzz_1e21_V_per_m2": -0.62, "asymmetry": 0.97, "isotope": "69Ga", "quadrupole_coupling_size_MHz": 2.57, "highest_NQR_line_MHz": 1.47}, "Te1": {"Vzz_1e21_V_per_m2": -31.1, "asymmetry": 0.68}, "Te2": {"Vzz_1e21_V_per_m2": -33.7, "asymmetry": 0.66}, "Te3": {"Vzz_1e21_V_per_m2": -32.4, "asymmetry": 0.61}, "S": {"Vzz_1e21_V_per_m2": -9.77, "asymmetry": 0.75, "isotope": "33S", "quadrupole_coupling_size_MHz": 16.4, "highest_NQR_line_MHz": 8.94}}}, "structure": {"cell": {"a": 5.889, "b": 5.998, "c": 6.994, "alpha": 115.04, "beta": 113.26, "gamma": 91.16}, "sites": [["Mn", "1a", 0, 0, 0], ["Ga", "1a", 0.2291, 0.6946, 0.4673], ["Ga", "1a", 0.4544, 0.4567, 0.9861], ["Te", "1a", 0.0678, 0.5585, 0.7092], ["Te", "1a", 0.5944, 0.1013, 0.7083], ["Te", "1a", 0.8393, 0.8489, 0.2527], ["S", "1a", 0.3506, 0.3619, 0.2344]], "relaxed_in": "r²SCAN+rVV10", "starting_structure": "a calculated one from the Open Quantum Materials Database"}, "ground_state": {"method": "r²SCAN+rVV10", "program": "dft", "energy_above_hull_meV_per_atom": 51, "magnetic_order": "antiferromagnetic"}, "notes_on_the_results": {"notes": ["By Löwdin's projections, Ga1's p orbital along the axis of Vzz holds 0.64 electrons, and the two across it 0.62 each on average; Ga2's p orbital along the axis of Vzz holds 0.61 electrons, and the two across it 0.62 each on average. These counts move charge from anions to cations, so they compare only between sites with like neighbours, and to about 0.03 electron. In our tests an imbalance of under 0.2 electron followed the gradient poorly.", "Where the asymmetry is near 1, Vzz's sign and axis say little."]}, "run_times": {"this_property": ["r²SCAN+rVV10 single point with electric field gradients (14 atoms, 120 k-points, spin-polarised): 86 s on 16 vCPUs (AMD EPYC).", "r²SCAN+rVV10 single point (14 atoms, 120 k-points, spin-polarised): 80 s on 16 vCPUs (AMD EPYC).", "Together these used 44 vCPU-minutes."]}}